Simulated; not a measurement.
{"series": "The Mo vacancy on Mo3Si (A15)", "what_changes": "the face", "about": "These values are gathered from the members' own records, and the series may have further members that aren't given here. A pair of members is compared in the methods that have both. The methods disagree on it if two put it in opposite orders, each by more than any stated margin, and it's otherwise too close to tell if one is within that margin. Signs are counted likewise. A percentage is null where the mean size is within the margin. Agreement between methods doesn't show that they're right.", "quantities": [{"quantity": "its migration barrier in the easiest direction, in eV", "methods_and_checks": ["Plane-wave DFT, on the structures of each member's meta-GGA, which began from a learned potential's search. PBEsol and RPBE are single points. A migration barrier is the highest saddle of the lowest route found on which the defect advances without end, over the lowest form that has the same atoms, which needn't lie on that route. The faces are bare and relaxed, and are ideal cuts unless a note says otherwise. A plane's energy here is the mean of an ideal cut's two sides, so a single face of another plane can be lower. This method missed its lab check. The main method differed from 11 measured barriers of a metal's own adatom, on faces of Al, Cu, Ir, Rh and W, by 22% on average (9 too high), and gave no value for 1 more. Our limit for passing is 20%. Vacancies, formation energies and compounds' faces are unchecked."], "members": [{"member": "(100)", "note": "Its cell has 128 sites.", "r²SCAN": 1.58, "PBEsol": 1.53, "RPBE": 1.44}, {"member": "(110)"}, {"member": "(111)"}, {"member": "(210)"}, {"member": "(211)", "note": "Its cell has 80 sites. In r²SCAN the Si adatom on (211) forms for under 0.15 eV, so in equilibrium this face wouldn't stay as it was cut.", "r²SCAN": 1.96, "PBEsol": 2.04, "RPBE": 1.81}]}, {"quantity": "its activation energy in the easiest direction, with its effective formation from the bulk at the exact composition, in eV", "methods_and_checks": ["Plane-wave DFT, on the structures of each member's meta-GGA, which began from a learned potential's search. PBEsol and RPBE are single points. A migration barrier is the highest saddle of the lowest route found on which the defect advances without end, over the lowest form that has the same atoms, which needn't lie on that route. The faces are bare and relaxed, and are ideal cuts unless a note says otherwise. A plane's energy here is the mean of an ideal cut's two sides, so a single face of another plane can be lower. This method missed its lab check. The main method differed from 11 measured barriers of a metal's own adatom, on faces of Al, Cu, Ir, Rh and W, by 22% on average (9 too high), and gave no value for 1 more. Our limit for passing is 20%. Vacancies, formation energies and compounds' faces are unchecked."], "members": [{"member": "(100)", "note": "Its cell has 128 sites.", "r²SCAN": 2.43, "PBEsol": 2.51, "RPBE": 2.21}, {"member": "(110)"}, {"member": "(111)"}, {"member": "(211)", "note": "Its cell has 80 sites. In r²SCAN the Si adatom on (211) forms for under 0.15 eV, so in equilibrium this face wouldn't stay as it was cut.", "r²SCAN": 2.52, "PBEsol": 2.6, "RPBE": 2.31}]}]}